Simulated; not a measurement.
{"formula": "Nb3RuPt2", "space_group": "Pmma", "property": "relaxed structure and formation energy", "method": {"name": "r²SCAN", "program": "dft", "known_error": "On alloys and other crystals with few anions or none in our tests, it missed measured formation enthalpies by 0.05 eV per atom and volumes by 1.5% on average. Its competing phases and elements may have used any of our builds. Put on one zero, their energies agreed within 0.13 meV per atom in nine of ten, but about one magnetic run in fifty ended in another state."}, "notes": ["A learned potential took the relaxation's first steps, and DFT finished it. No distortion of lower symmetry was looked for, except any that an order of spins or orbitals brings, so the crystal may be unstable against one.", "The values with spin–orbit coupling rest on a further run, with no atom moved and the spins started along c. All the others leave it out.", "The hull is built from a list of measured and predicted phases of these elements, in the same method. Most of those were relaxed by a learned potential and then loosely by DFT, which in a few left the potential's cell as it was.", "In our tests the cohesive energies of 22 transition metals missed by 0.4 eV per atom on average, and a compound carries its elements' errors in proportion.", "The states at the Fermi level are averaged over about 0.1 eV.", "A label such as Nb1 counts that element's sites, in the structure's order.", "The formation energy is relative to bcc Nb, hcp Ru and fcc Pt.", "Our list of phases has no other structure of this formula, so none was compared."], "caution": "Some of these results are doubtful; see the notes after them.", "structure": {"cell": {"a": 13.837, "b": 2.827, "c": 4.956}, "sites": [["Nb", "2e", 0.25, 0, 0.1959], ["Nb", "4i", 0.0916, 0, 0.8121], ["Ru", "2f", 0.25, 0.5, 0.6849], ["Pt", "4j", 0.0801, 0.5, 0.319]], "relaxed_in": "r²SCAN", "before_relaxation": {"source": "a calculated one from the Open Quantum Materials Database", "space_group": "Pmma", "cell": {"a": 13.884, "b": 2.863, "c": 4.92}, "sites": [["Nb", "2e", 0.25, 0, 0.1999], ["Nb", "4i", 0.0909, 0, 0.8157], ["Ru", "2f", 0.25, 0.5, 0.6934], ["Pt", "4j", 0.0805, 0.5, 0.3209]]}}, "values": {"formation_energy_eV_per_atom": -0.497, "energy_above_hull_meV_per_atom": 79, "cohesive_energy_eV_per_atom": 6.66, "band_gap_eV": 0.0, "states_at_fermi_level_per_eV_per_atom": 0.74, "unenhanced_sommerfeld_coefficient_mJ_per_K2_per_mol_of_atoms": 1.76, "density_g_per_cm3": 13.19, "volume_Å3_per_atom": 16.15, "magnetic_order": "antiferromagnetic", "kind_of_order_is_decided_in_this_method": false, "net_moment_μB_per_formula_unit": 0.0, "formation_energy_with_spin_orbit_eV_per_atom": -0.494, "band_gap_with_spin_orbit_eV": 0.0, "states_at_fermi_level_with_spin_orbit_per_eV_per_atom": 0.74, "dimensions_of_bonding": 3, "is_polar": false, "nearest_neighbours_Å": {"Nb–Ru": 2.68, "Nb–Pt": 2.81}, "neighbours": {"Nb1": "4 Ru (2 at 2.81 and 2 at 2.90 Å), 4 Pt at 2.81 Å and 4 Nb (2 at 2.83 and 2 at 2.90 Å) [anticuboctahedron]", "Nb2": "2 Ru at 2.68 Å, 4 Nb (2 at 2.83, 1 at 2.90 and 1 at 3.15 Å) and 6 Pt (2 at 2.83, 2 at 2.84 and 2 at 2.89 Å) [anticuboctahedron]", "Ru": "8 Nb (4 at 2.68, 2 at 2.81 and 2 at 2.90 Å), 2 Ru at 2.83 Å and 2 Pt at 2.97 Å [anticuboctahedron]", "Pt": "8 Nb at 2.81 to 2.89 Å, 3 Pt (2 at 2.83 and 1 at 2.85 Å) and 1 Ru at 2.97 Å [anticuboctahedron]"}, "lowest_mixture_of_other_formulas": [{"formula": "NbPt", "space_group": "P4/mmm", "share_of_atoms": 0.667, "formation_energy_eV_per_atom": -0.71, "structure_is_by_analogy": true}, {"formula": "NbRu", "space_group": "Immm", "share_of_atoms": 0.333, "formation_energy_eV_per_atom": -0.309, "structure_is_by_analogy": true}], "energy_above_that_mixture_meV_per_atom": 79}, "notes_on_the_results": {"notes": ["The magnetic order is undecided, since the lowest states are too close to rank with confidence. DFT often gives a metal weak moments that the real one lacks, so this one's may not be real."]}, "run_times": {"relaxation_and_ground_state": ["The learned potential PET-MAD, first guess at the structure, which DFT may not use (12 atoms): 12 s on 4 vCPUs (AMD EPYC).", "r²SCAN single point, 10 runs (12 atoms): from 24 s (48 k-points, spin-polarised) to 98 s (168 k-points, spin-polarised, light settings) on 4 vCPUs (Intel Xeon), summing to 8.8 min.", "r²SCAN single point, 22 runs (spin-polarised): from 9 s (12 atoms, 168 k-points, light settings) to 51 s (24 atoms, 80 k-points, light settings) on 16 vCPUs, summing to 8.5 min.", "r²SCAN relaxation, 3 runs (spin-polarised): from 18 s (12 atoms, 200 k-points, 6 steps) to 80 s (24 atoms, 240 k-points, 6 steps) on 16 vCPUs (AMD EPYC), summing to 2.2 min.", "r²SCAN single point with band energies (24 atoms, 240 k-points, bands at 144 k-points, spin-polarised): 76 s on 16 vCPUs (AMD EPYC).", "r²SCAN single point with density of states (24 atoms, 72 k-points, 576-point k-mesh for the density of states, spin-polarised): 31 s on 16 vCPUs (AMD EPYC).", "r²SCAN+SOC single point with density of states (24 atoms, 72 k-points, 576-point k-mesh for the density of states): 2.3 min on 16 vCPUs (AMD EPYC).", "Together these used 4.6 vCPU-hours."]}}